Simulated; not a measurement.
{"formula": "CsI3", "space_group": "Pnma", "property": "lattice thermal conductivity", "of": {"temperature_K": 600}, "method": {"name": "the phonons' Boltzmann equation with three-phonon, four-phonon and isotope scattering, and wave-like tunnelling between branches, on forces from r²SCAN+rVV10", "program": "The DFT code, phono3py 4.13 and FourPhonon 1.3, with our own scripts for the force constants", "known_error": "In our tests near 300 K, some in PBEsol, crystals that were too anharmonic for this method or had imaginary modes came out at 0.3 to 4 times the measured value."}, "notes": ["An element's sites are numbered in the order in which the structure lists them.", "Wavevectors q are in the reciprocal axes of the conventional cell.", "The values leave out spin–orbit coupling.", "The remaining notes are on the crystal's structure and ground state.", "The gap of a halide in r²SCAN+rVV10 is typically 25 to 35% too narrow, by our tests.", "With spin–orbit coupling a gap in r²SCAN+rVV10 is usually too narrow, so it needn't be nearer the real one than the gap without."], "caution": "Some of these results are doubtful; see the notes after them.", "values": {"conductivity_W_per_m_K": null}, "structure": {"cell": {"a": 10.94, "b": 6.756, "c": 10.054}, "sites": [["Cs", "4c", 0.1724, 0.25, 0.0316], ["I", "4c", 0.1246, 0.25, 0.5486], ["I", "4c", 0.3368, 0.25, 0.3562], ["I", "4c", 0.4274, 0.25, 0.7613]], "relaxed_in": "r²SCAN+rVV10", "starting_structure": "a measured one from the Crystallography Open Database"}, "ground_state": {"method": "r²SCAN+rVV10", "program": "dft", "energy_above_hull_meV_per_atom": 0, "magnetic_order": "none"}, "notes_on_the_results": {"notes": ["The conductivity isn't settled, since in displacements as large as thermal motion's at 600 K the cubic forces are 42.8% of the harmonic ones, and we trust force constants of the lattice at rest only up to 30%. The fitted force constants give no imaginary phonon.", "Its phonons' widths are on average 16.5% of their frequencies, counting none as over 100%, where we trust this perturbation theory only up to 8%. Without four-phonon scattering, whose calculated rates are unsure once they are so high, the mean width would be 10.3%. The solution itself came to 0.17 W/(m K), as a mean over directions. That and the figures below may be far off, and count as no values. In our tests, crystals that were too anharmonic mostly came out at 0.4 to 0.9 times their measured conductivities, but CuI at 4 times. The force constants were fitted to the forces in 86 randomly displaced supercells, with Born charges found by perturbation theory with r²SCAN.", "By direction, the solution came to 0.19 W/(m K) along a, 0.13 along b and 0.17 along c.", "The heat capacity is 0.89 MJ/(m³ K). In displacements as large as classical thermal motion's, the cubic forces are 43% of the harmonic ones. The strongest bonds set that figure, which says little of a loosely held atom. Over all the modes, most of which carry little heat, the phonons' widths are on average 16.5% of their frequencies, and would be 10.3% without four-phonon scattering. Four-phonon collisions make 25% of the scattering of those that carry the heat.", "Half of the heat is carried by phonons below 16 cm⁻¹, and nine tenths below 49, in a spectrum that reaches 162 and whose widest gap runs from 111 to 139. Half is carried by free paths of over 2.1 nm, in modes that hold 1.5% of the heat capacity. Half is carried by phonons that are faster than 0.89 km/s, and half by those that live longer than 2.0 ps. These medians follow whichever modes still carry the heat, so more scattering can raise them.", "By frequency, in steps of 10 cm⁻¹ from zero, the shares of the heat are 24, 34, 17, 8, 8, 2 and 4%, with 4% above 70. By branch, counted from the lowest at each wavevector, the first 6 carry 22, 18, 23, 3, 2 and 3%, and the other 42 together 29%.", "These are the 8 modes with the largest shares of the heat on this mesh of 441 wavevectors, each with its number of equivalent wavevectors, its frequency, speed and lifetime, and their joint share: branch 3 at q = (1/7, 0, 0), ×2, 9 cm⁻¹, 2.0 km/s, 13 ps, 2.9%; branch 3 at q = (0, 0, 1/7), ×2, 9 cm⁻¹, 1.8 km/s, 11 ps, 2.4%; branch 3 at q = (0, 1/9, 0), ×2, 11 cm⁻¹, 1.9 km/s, 7.9 ps, 2.4%; branch 3 at q = (1/7, 1/9, 0), ×4, 13 cm⁻¹, 1.8 km/s, 5.2 ps, 2.1%; branch 3 at q = (0, 1/9, 1/7), ×4, 13 cm⁻¹, 1.8 km/s, 4.2 ps, 1.6%; branch 3 at q = (1/7, 1/9, 1/7), ×8, 16 cm⁻¹, 1.6 km/s, 2.6 ps, 1.5%; branch 2 at q = (1/7, 1/9, 1/7), ×8, 10 cm⁻¹, 1.2 km/s, 4.9 ps, 1.5%; branch 3 at q = (1/7, 0, 1/7), ×4, 13 cm⁻¹, 1.8 km/s, 3.8 ps, 1.5%. The modes nearest Γ also stand for the longer waves that the mesh misses, so their shares, and those of the lowest frequencies, depend on the mesh. The four-phonon rates are sampled at random, so the lifetime and share of a mode that is scattered mostly that way can be far off.", "It would be 15% higher without four-phonon scattering, the same with one isotope of each element, and the same by relaxation times, which treat every collision as resisting the flow. Tunnelling between modes gives 59% of it, or 0.10 W/(m K), which is left out of the shares of the heat above. Our own correction for the longest sound waves, which phono3py's mesh samples poorly, gives 5% of the conductivity. In grains of 100 nm, whose walls scatter every phonon, it is 0.16 W/(m K), or 94% as much. That includes 0.10 W/(m K) of tunnelling, which was calculated again with the walls' scattering added to the modes' widths. Of the heat in those grains, tunnelling aside, half is carried below 17 cm⁻¹ and nine tenths below 50, and the lowest three branches carry 61%. With tunnelling, the conductivity within such a grain is 0.19 W/(m K) along a, 0.13 along b and 0.17 along c. Tunnelling isn't calculated again for the mean values without four-phonon scattering and with one isotope of each element, but is held at 0.10 W/(m K).", "By the fitted force constants, the lowest optical mode at Γ is 22 cm⁻¹, moving the atoms mostly along b, with 55% of its kinetic energy on I (43% on I2 and 11% on I1) and 45% on Cs; and the lowest mode of the waves that double the cell, at q = (1/2, 0, 1/2), is 14 cm⁻¹, with 61% of its kinetic energy on I (29% on I2 and 22% on I3) and 39% on Cs. Under 40 cm⁻¹ the fit can be off by tens of cm⁻¹, and can hide a weak instability. A mode can be low because its atoms are heavy, so these shares needn't show which atom is held most loosely.", "At 600 K its phonons are strongly damped. Heat then also shifts their frequencies, which is left out, and can change the value by a third or more.", "A separate calculation of its harmonic spectrum, by frozen waves, found no imaginary mode at its own wavevectors."]}, "run_times": {"this_property": ["Drawing of randomly displaced supercells: 1 s on 4 vCPUs (AMD EPYC).", "r²SCAN+rVV10 single point, 88 runs: from 9 s (64 atoms, 1 k-point) to 38 s (80 atoms, 4 k-points) on 16 vCPUs, summing to 25 min.", "r²SCAN+rVV10 single point, 2 runs (48 atoms, 1 k-point): 20 to 28 s each on 4 vCPUs (AMD EPYC).", "r²SCAN DFPT permittivity and Born charges with their ground state (16 atoms, 24 k-points, further k-points of its own for the field's response): 26 s on 16 vCPUs (AMD EPYC).", "phono3py and FourPhonon, phonon Boltzmann transport with three-phonon scattering and randomly sampled four-phonon processes, after a fit of force constants to given forces (16 atoms, 441 three-phonon q-points): 3.9 min on 16 vCPUs (AMD EPYC).", "Together these used 7.8 vCPU-hours."]}}